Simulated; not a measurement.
{"formula": "Ba6SrMg2", "space_group": "C2/m", "property": "orbital make-up of the electronic states", "method": {"name": "r²SCAN, with Löwdin's projections of the states", "program": "our DFT code", "known_error": "In our tests on 61 crystals, our DFT code and VASP agreed within 0.05 eV on a centre and 1 point on a share nine times in ten, but another choice of orbitals often changes a share by 10 to 60% of itself, and typically moves a centre by 0.1 eV, or by 0.3 for an early metal's d and 0.7 for a metal's p."}, "notes": ["Our DFT code projects the states on free atoms' orbitals, made orthogonal by Löwdin's method, and our own script averages over energy, so counts and shares are approximate.", "A shell's centre is the mean energy of the middle 80% of its filled states, over all its element's atoms, and its marks are the means around their 10% and 90% points. Its count includes its share of the bonds, so a formally empty shell has one too.", "Energies are from the Fermi level, and states are counted down to −17 eV. A shell may have gaps between its marks, so its centre is a mean and needn't be a level. Weight in a distant band can pull a mark far out, and the centre too.", "Densities of states are of both spins, and are converged to about 5%, except beside narrow peaks and in dips. Those at the Fermi level are averaged over about 0.1 eV, so beside a steep edge they take in its tail.", "The rest of the states lies in shells that aren't named, such as most elements' outer s, or in no orbital, as between the atoms. Most metals' empty p shells aren't projected on, so their neighbours' counts and shares take in part of that weight.", "The empty d shells of Ba and Sr are projected on for the shares, and not for the counts.", "The d shells of Ba and Sr are wide enough to take in part of the neighbours' states, so their weight at the Fermi level can be too high.", "These states are calculated without spin–orbit coupling, which would split Ba 5p."], "caution": "The crystal's structure or ground state is in some doubt; see the notes after the results.", "structure": {"cell": {"a": 15.094, "b": 4.494, "c": 15.132, "beta": 108.92}, "sites": [["Ba", "4i", 0.0223, 0, 0.3339], ["Ba", "4i", 0.3054, 0, 0.4013], ["Ba", "4i", 0.3068, 0, 0.1241], ["Sr", "2a", 0, 0, 0], ["Mg", "4i", 0.3597, 0, 0.7982]], "relaxed_in": "r²SCAN", "starting_structure": "a calculated one from the Alexandria database"}, "values": {"filled_shells": {"Ba 5p": {"electrons_per_atom": 6.0, "centre_eV": -14.51, "lower_mark_eV": -14.8, "upper_mark_eV": -14.3}}, "states_at_the_fermi_level_per_eV_per_atom": 0.78, "mean_states_per_eV_per_atom_in_ranges_from_the_fermi_level": {"−1.5 to 0 eV": 0.95, "−0.3 to 0 eV": 1.21, "0 to 0.3 eV": 0.79, "0 to 1.5 eV": 1.29}, "shares_at_the_fermi_level_percent": {"Ba 5d": 66, "Sr 4d": 10, "the rest": 24}, "states_at_the_fermi_level_per_eV_per_atom_of_its_element": {"Ba 5d": 0.77, "Sr 4d": 0.68}}, "ground_state": {"method": "r²SCAN", "program": "our DFT code", "energy_above_hull_meV_per_atom": 39, "magnetic_order": "antiferromagnetic"}, "notes_on_the_results": {"notes": ["Within 1.5 eV of the Fermi level the density of states, per eV and atom and averaged over about 0.1 eV, is highest (1.67) at +1.25 eV. Within 1.5 eV of the Fermi level it is lowest (0.36) at the lower end of that range.", "The remaining notes are on the crystal's structure and ground state.", "DFT often gives a metal weak moments that the real one lacks, so this one's may not be real."]}, "run_times": {"this_property": ["Our DFT code, r²SCAN single point with density of states, with its SCF unconverged, 2 runs (18 atoms, 8×8×8 k-mesh, 15×15×15 k-mesh for the density of states, spin-polarised): 13 to 16 min each on 32 vCPUs (AMD EPYC).", "Our DFT code, r²SCAN single point with density of states, 2 runs (18 atoms, 8×8×8 k-mesh, 15×15×15 k-mesh for the density of states, spin-polarised): 15 to 34 min each on 32 vCPUs.", "Together these used 42 vCPU-hours.", "Of these, the runs added for the analysis of the shells (methods run: r²SCAN) used 17 vCPU-hours.", "Of these, the runs added for the analysis of the Fermi level (methods run: r²SCAN) used 25 vCPU-hours.", "A calculation may also rest on runs that weren't added for it."]}}